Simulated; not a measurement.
{"formula": "MgGeAs2", "space_group": "I-42d", "property": "barrier to an ion's migration", "of": {"ion": "Mg", "charge": 2, "mechanism": "interstitial", "path": "the easiest"}, "method": {"name": "r²SCAN in a supercell, on paths from nudged elastic bands in the learned potential PET-MAD", "program": "The DFT code, with UPET 0.3.1 and ASE 3.30 for the paths", "known_error": "For insulators' own interstitials we have compared only four barriers with measurements, and plain r²SCAN was 0.2 to 0.4 eV too low for F in three fluorites, and 0.06 for Ag in AgBr."}, "notes": ["The barrier is the least energy, above the lowest form of one isolated interstitial, at which the hops that were found join into an endless path. The energy to make the interstitial, its binding to other defects, and zero-point motion are left out.", "The supercell has 64 atoms and repeats every 11.9 Å, with the crystal's lattice held. The interstitial is made by adding Mg²⁺, against a uniform background charge, so no polaron goes with it.", "The potential's own figures, the hops' lengths and the size corrections come from structures that the learned potential PET-MAD relaxed and DFT didn't. The potential was trained on r²SCAN, and has no notion of charge.", "Each energy has its own size correction, for the strain between the defect and its periodic copies, which the potential finds in a cell of 320 atoms.", "The search follows a limited number of forms and hops, and can miss a lower path.", "Fixed settings of the search for hops, unless a run says otherwise: BFGS relaxes the defect's forms to 0.015 eV/Å or for 150 steps, whichever comes first. Each hop is first relaxed halfway along, in up to 5 of the roomiest ways past the atoms in between. Only hops that may bear on a barrier, and a few more, get a band, by one of those ways. Another way gets one only if its middle lies below that band's top, so a lower way can be missed. A band starts with 5 to 9 images between its ends, and has springs of 1 eV/Å² and the improved tangent. FIRE moves it to 0.3 eV/Å or for 25 steps, and then, with its top image climbing and looser limits for the others, to 0.04 eV/Å or for 80 steps. A band that passes a resting place is split there. A top image that hasn't settled is then moved on its own, by BFGS. A hop is given up if its ends relax to other places, if over 0.12 eV/Å is left on its top image, or if an atom jumps over 2.2 Å between images. In a larger cell BFGS relaxes each form and saddle to 0.01 eV/Å or for 110 steps, with a saddle kept from moving along its band. Any band still running 120 minutes into the search is stopped, and so is any relaxation at 180 minutes.", "Fixed settings of DFT's correction of a hop: it takes up to 10 quasi-Newton steps, which start from the potential's force constants and move no atom over 0.2 Å. They end once the next is predicted to change the energy by under 0.02 eV, or 0.06 after the last that is allowed, and that change is added. A saddle whose first forces reach 0.15 eV/Å (rms) is also tested by a step off it, if any step is left.", "The remaining notes are on the crystal's structure and ground state.", "The gap in r²SCAN is typically 20 to 30% too narrow, by our tests."], "structure": {"cell": {"a": 5.962, "c": 11.097}, "sites": [["Mg", "4a", 0, 0, 0], ["Ge", "4b", 0, 0, 0.5], ["As", "8d", 0.2752, 0.25, 0.125]], "relaxed_in": "r²SCAN", "starting_structure": "a calculated one from the Materials Project"}, "values": {"barrier_eV": 0.53, "path_crosses_the_crystal": "in all three directions", "hops_calculated_in_DFT": [{"between": "form B and form B", "atoms_move_by_Å": [2.46, 2.46], "saddle_above_the_lowest_form_eV": 0.53}, {"between": "form B and form B", "atoms_move_by_Å": [2.46, 2.46], "saddle_above_the_lowest_form_eV": 0.55}], "neighbours_of_the_ion_that_moves_farthest": {"at_the_limiting_saddle": "4 As at 2.62 to 2.86 Å, 2 Mg at 2.87 to 2.94 Å and 2 Ge at 2.91 to 3.04 Å", "nearest_other_atom_there": "As at 3.21 Å", "nearest_As_there_had_they_not_moved": "2.67 to 2.99 Å"}, "size_correction_in_the_barrier_eV": 0.01, "by_the_learned_potential_alone": {"barrier_eV": 0.5, "energies_along_the_limiting_hop_without_size_correction_eV": [0.17, 0.37, 0.48, 0.47, 0.44, 0.33, 0.17], "limiting_hop_bows_by_Å": 0.2}}, "ground_state": {"method": "r²SCAN", "program": "dft", "energy_above_hull_meV_per_atom": 8, "magnetic_order": "none"}, "notes_on_the_results": {"notes": ["As the potential relaxes it, without DFT, the interstitial can rest in several forms. Form A is at (0.50, 0.00, 0.51), with 4 As at 2.55 to 2.58 Å, 3 Mg at 2.96 to 3.11 Å and 3 Ge at 3.06 Å. Form B, which is 0.17 eV higher, is at (0.25, 0.27, 0.38), with 6 As at 2.76 to 2.94 Å, 2 Ge at 2.77 Å and 2 Mg at 2.81 Å.", "For the lowest interstitial and the other saddle, DFT's energy is that of a structure which the potential relaxed and DFT didn't, since DFT's forces on it were already small.", "On the potential's interstitial and saddle, r²SCAN found forces of 0.06 eV/Å (rms). Relaxing the saddle in r²SCAN moved atoms by up to 0.07 Å. That took 1 step for the saddle.", "Of 6 candidate hops, the potential has a finished band for each. With no correction for the cell's size, it has the limiting hop's top at 0.48 eV. The lowest hops that this calculation left to the potential are one from form A to form B, in which 2 atoms move together, by 2.68 and 2.46 Å, with its top at 0.63 eV; one from form A to form B, of 2.41 Å along ⟨221⟩, at 0.76 eV; one from form A to form B, of 2.64 Å along ⟨221⟩, at 0.81 eV.", "In the supercell the potential has 0.48 eV for the saddle that limits its own easiest path, and on the same structures, with no atom moved, a second potential, PET-OMat, has 0.34 eV."]}, "run_times": {"this_property": ["The learned potential PET-MAD, relaxations and nudged elastic bands for an interstitial's hops, then single points of the smaller cell in PET-OMat (65 atoms, at least 6 paths, minima and saddles relaxed again with 321 atoms): 7.8 min on 16 vCPUs (AMD EPYC).", "The learned potential PET-MAD, finite-difference Hessian to precondition DFT's steps, 3 runs (65 atoms): 36 to 51 s each on 4 vCPUs, summing to 2.3 min.", "r²SCAN single point, 4 runs (65 atoms, 1 k-point, charged cell): 32 to 49 s each on 4 vCPUs (AMD EPYC), summing to 2.7 min.", "Together these used 2.4 vCPU-hours."]}}